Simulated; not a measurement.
{"formula": "LaFe2SiN", "space_group": "Cmcm", "property": "magnetic moments under pressure", "method": {"name": "r²SCAN, from cells of slightly less and more volume with the shape and atoms relaxed, at 0 K", "program": "dft", "known_error": "In our tests of r²SCAN on three strongly magnetic metals, the net moment's fall with pressure was within 12% of the measured one in two of them, but three times too small in YFe₂, and in 29 crystals whose d ln m/d ln V was 1 or more, another meta-GGA found no magnetic order in half, and typically differed by a factor of two in the rest."}, "notes": ["The remaining notes are on the crystal's structure and ground state.", "r²SCAN can give a metal moments that are too large, or that the real one lacks, and can choose the wrong order."], "caution": "The crystal's structure or ground state is in some doubt; see the notes after the results.", "structure": {"cell": {"a": 3.73, "b": 11.065, "c": 7.247}, "sites": [["La", "4c", 0, 0.4564, 0.25], ["Fe", "8f", 0, 0.1684, 0.0528], ["Si", "4c", 0, 0.7304, 0.25], ["N", "4a", 0, 0, 0]], "relaxed_in": "r²SCAN", "starting_structure": "a calculated one from the Alexandria database"}, "values": {"log_moment_slope_with_log_volume": 0.83, "hydrostatic_bulk_modulus_GPa": 131}, "ground_state": {"method": "r²SCAN", "program": "dft", "energy_above_hull_meV_per_atom": 78, "magnetic_order": "antiferromagnetic"}, "notes_on_the_results": {"notes": ["With 2% less and more volume (steps of 0.02 in ln V), and the shape and atoms relaxed, in the same magnetic order, the pressure changes by +2.73 and −2.50 GPa, which is a bulk modulus of 131 GPa. Each 1% of volume changes a by 0.34%, b by 0.31% and c by 0.35%.", "The integral of the spin density's size, which is 1.22 μB per atom, changes by −1.69% when squeezed and by +1.62% when stretched, so d ln m/d ln V is 0.83.", "The remaining notes are on the crystal's structure and ground state.", "The ground state's bands, in r²SCAN, touch or overlap only slightly, and that functional can close a real gap."]}, "run_times": {"this_property": ["r²SCAN relaxation in a fixed cell, 6 runs (20 atoms, 120 k-points, spin-polarised): from 10 s (2 steps) to 64 s (4 steps) on 16 vCPUs, summing to 3.7 min."]}}